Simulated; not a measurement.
{"formula": "AgVF5", "space_group": "C2/c", "property": "refractive index and optical absorption", "method": {"name": "r²SCAN+U by independent particles, moved to HSE06's gap, without excitons, local fields, phonons or spin–orbit coupling", "program": "dft", "known_error": "We have no test on magnets, and in our tests on 54 other crystals with direct gaps over 1.2 eV, it missed the refractive index measured below the gap by 3% on average."}, "notes": ["The onsets share the error of HSE06's gap. In our tests on 44 magnetic insulators of 3d metals, HSE06 missed the measured gap, mostly an edge of absorption, by 0.7 eV on average, and was usually too wide.", "Coordinates of k are in the reciprocal axes of the conventional cell.", "The remaining notes are on the crystal's structure and ground state.", "In our tests on five chlorides and bromides, the gap in r²SCAN with a U was up to 1.5 eV too narrow. We have tested no fluoride, whose gap may be several eV too narrow.", "r²SCAN+U can choose the wrong magnetic order, or give one to a crystal that really has none.", "A U can give moments to a compound with one d electron that really has none, as it does the metal SrVO₃, and VO₂, whose ions really pair."], "caution": "Some of these results are doubtful; see the notes after them.", "structure": {"cell": {"a": 8.879, "b": 6.523, "c": 7.658, "beta": 112.26}, "sites": [["Ag", "4e", 0, 0.5201, 0.25], ["V", "4a", 0, 0, 0], ["F", "4e", 0, 0.9609, 0.25], ["F", "8f", 0.0529, 0.2764, 0.5018], ["F", "8f", 0.2089, 0.0678, 0.0999]], "relaxed_in": "r²SCAN+U (U = 1 eV on V)", "starting_structure": "a calculated one from the Open Quantum Materials Database"}, "values": {"refractive_index_at_long_wavelengths": 1.71, "electronic_permittivity": 2.92, "refractive_index_at_589_nm": 1.78, "refractive_index_at_589_nm_by_polarisation": {"at 3° from c": 1.61, "along b": 1.76, "nearly perpendicular to the bc plane": 1.96}, "birefringence_at_long_wavelengths": 0.271, "birefringence_at_589_nm": 0.349, "abbe_number": null, "onset_of_direct_absorption_at_1_per_μm_eV": 2.84, "onset_above_band_gap_eV": 0.32, "onset_of_direct_absorption_at_10_per_μm_eV": 3.14, "direct_absorption_at_589_nm_per_μm": 0, "efficiency_of_an_ideal_solar_cell_0.5_μm_thick_by_direct_absorption_percent": 7.9}, "ground_state": {"method": "r²SCAN+U", "program": "dft", "energy_above_hull_meV_per_atom": 0, "magnetic_order": "antiferromagnetic", "kind_of_order_is_decided_in_this_method": false}, "notes_on_the_results": {"notes": ["Every transition is moved up by 1.56 eV, which makes the least direct gap 2.54 eV, as in HSE06. That is also its band gap, to within 0.02 eV.", "The transition across r²SCAN+U's least direct gap, at a point near k = (0.44, 0.05, 0), is forbidden or nearly so: its Kane energy 2|p|²/m is under 0.01 eV. No transition at that point up to 3.0 eV higher has a mean Kane energy of 1 eV.", "Direct absorption that is under 1 per μm, but can still matter in a thick piece, begins at the least direct gap of 2.54 eV.", "Some polarisation reaches 1 per μm at 2.58 eV, and at 2.88 eV all of them do, a spread of 0.30 eV. The first polarisation lies along c and the last along b, 90° apart. In between, the strongest absorption falls back to 0.40 per μm, at 2.79 eV.", "Up to 10 eV, the mean ε₂, smoothed, has 5 peaks, of which the lowest in energy and the most prominent are 1.7 at 3.2 eV, 1.0 at 3.9 eV, 3.2 at 6.5 eV and 1.3 at 8.4 eV.", "The mean index rises by 0.1029 from 656 to 486 nm, for an Abbe number of 7.6, which doesn't count, since the crystal absorbs at or near those wavelengths.", "Sunlight (AM1.5G) offers 5.9 mA/cm² above the band gap of 2.53 eV, of which a film 500 nm thick on a mirror, with no reflection at its front, absorbs 3.9. With only the radiative loss of a perfect absorber with that gap, a film's efficiency would be 7.9%. That is as uncertain as the absorption near the edge.", "The shift exceeds the gap that it corrects, so the strength of the absorption near the edge is uncertain. Where that absorption is strong, the index is uncertain too, even at long wavelengths. In a magnet one shift for all transitions is crude, and those within an ion's own shell, which colour many such crystals, are missing.", "The remaining notes are on the crystal's structure and ground state.", "The magnetic order is undecided, since the lowest states are too close to rank with confidence.", "The gap depends on the order: in r²SCAN+U and on the same k-points, another state, with a net moment of 1.0 μB per formula unit, has a gap that is 0.19 eV narrower."]}, "run_times": {"this_property": ["HSE06 single point with band energies (14 atoms, 45 k-points, bands at 7 k-points, spin-polarised): 55 s on 16 vCPUs (AMD EPYC).", "r²SCAN+U single point with independent-particle optics, 2 runs (14 atoms, 196 k-points, spin-polarised): 54 s (1 k-point for the optics, 29 empty bands) and 14 min (54 empty bands) on 16 vCPUs (AMD EPYC).", "Together these used 4.2 vCPU-hours."]}}